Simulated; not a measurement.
{"material": "amorphous SiO₂/largely crystalline HfO₂ with an oxide layer of 50% Ba and 50% P", "family": "dipole layers between amorphous silica and largely crystalline hafnia", "design": {"dopant": "P", "codopant": "Ba", "share": 50}, "added_cations_1e14_per_cm2": {"Ba": 3.63, "P": 3.63}, "method": "Learned potentials made this structure. NEP89 quenched the two films, and PET-MAD relaxed them, and then, with every mass set to 25 u, melted the middle of the stack at 5000 K, held it at 3200 K for 4.5 ps, cooled it to 1400 K in 9 ps and then to 100 K, and relaxed it. r²SCAN at 500 eV (PAW, Γ point, dipole correction) then relaxed it for up to 12 steps, towards 0.12 eV/Å. Atoms tagged 0 stayed where the potentials put them, and those tagged 2 moved as one body. The undoped stacks' and crystalline oxides' values were calculated beforehand in the DFT code, with the same PAW files. A threshold shift is the vacuum step of a blank, which is the same stack with a layer of HfO₂, less this stack's. In trials with P alone, no chain of bonds joined the silica to the hafnia in 3 of 16 cells. The shift of such a cell is that of two separate faces with the oxide between them, and not of a bonded gate stack.", "check_against_measurements": "This method missed its check: for six elements, differences between mean shifts were 0.32 V off, where 0.25 was allowed and predicting no change gives 0.44. That supports a large change's direction, and not its size. The other quantities are unchecked. No measured shift was compared for Ba. No measured shift was compared for P.", "limits": "There is no silicon channel, gate metal or fixed charge, and the layer was put at the interface by hand. The potentials have no explicit long-range electrostatics. PET-MAD's energies favour large dipoles more than r²SCAN's do, so it probably exaggerates differences between layers. The slab's free faces can set its gap. The melt's height is fixed by an assumed volume for each oxide, which the added thickness mostly repeats.", "note": "This is one small glass. Its step scatters from glass to glass by 0.6 to 1.2 V, depending on the layer, so only the mean of many is a prediction. A state's shares are as the DFT code divides it among the atoms, and another division would give other shares.", "zero_of_the_shifts": "The blank only adds HfO₂ to HfO₂, which should shift nothing, yet its vacuum step lies 0.26 ± 0.05 V from that of the stack with no layer, for an unknown cause. So the zero of these shifts is unsure by about that much, and those from the blank were mostly more negative than the measured ones.", "threshold_shift_of_all_cells_V": {"mean": -0.84, "standard_error": 0.082, "cells": 128, "mean_from_the_stack_with_no_layer": -0.575}, "r2SCAN": {"vacuum_step_hafnia_less_silica_eV": 0.025, "slab_gap_eV": 3.914, "highest_filled_state_shares": {"O": 0.96, "Si": 0.0, "Hf": 0.04, "Ba": 0.0, "P": 0.0}, "lowest_empty_state_shares": {"O": 0.68, "Si": 0.19, "Hf": 0.03, "Ba": 0.09, "P": 0.01}, "threshold_shift_V": -1.886, "largest_force_left_eV_per_angstrom": 0.119, "dopants": {"Ba": {"effective_coordination_number": 4.98, "oxygen_bond_angstrom": 2.678, "share_of_its_oxygens_on_Si": 0.58, "share_of_its_oxygens_on_Hf": 0.32}, "P": {"effective_coordination_number": 3.91, "oxygen_bond_angstrom": 1.534, "share_of_its_oxygens_on_Si": 0.12, "share_of_its_oxygens_on_Hf": 0.69}}, "Si_O_Si_bridges": 43, "oxygens_on_one_Si": 10, "O_O_bonds": 0}, "structure_from_the_learned_potentials": {"cell_angstrom": [10.5, 10.5, 30.0], "elements": "O O O O Si O Si O O O O O Si O O Si Si Si O Si Si O O O Si O Si O O Si O O O Si O O O O O Si Si O O Si O O O O O Si Si O O O O O O Si Si O Si O O O Si Si O O Si O O Si O Hf Hf O O O O O O O O O O O O Hf O O Hf Hf O O O Hf Hf O O Hf O Hf Hf O Hf Hf Hf Hf O O Hf O Hf O O O O O O O O O O Hf O O O O Hf Hf Hf Hf O O O O Hf O Hf O O Hf O O Ba P O O O Ba P Ba P O P O O O O O O O O O O Ba", "tags": "0100111100100001010001101111000100100000111011001000101111110001101011012121122222111221122212221112111211211122221211112111212221121222222121111111111111111111111111", "positions_angstrom": [[7.958, 3.794, 7.596], [6.097, 8.555, 9.977], [5.118, 6.359, 5.296], [9.864, 5.05, 6.045], [2.931, 9.572, 9.559], [0.946, 2.81, 9.827], [3.813, 5.006, 10.506], [6.789, 9.977, 12.105], [9.252, 0.925, 7.747], [0.346, 1.408, 5.614], [4.587, 3.934, 11.498], [6.62, 9.999, 7.61], [1.799, 3.466, 8.558], [5.679, 4.941, 7.385], [5.818, 0.955, 5.437], [1.436, 9.682, 17.222], [1.825, 1.175, 6.292], [6.302, 7.035, 10.471], [1.164, 7.209, 6.503], [4.845, 2.131, 5.988], [5.746, 4.946, 5.752], [6.398, 3.55, 9.657], [6.473, 2.01, 11.815], [1.703, 10.051, 6.297], [1.081, 1.252, 10.463], [3.422, 7.539, 13.21], [9.798, 7.213, 12.157], [7.156, 4.584, 11.884], [5.318, 7.782, 7.626], [0.31, 5.913, 7.077], [3.46, 8.271, 5.951], [2.604, 5.849, 11.234], [8.858, 8.914, 8.776], [5.643, 9.071, 8.559], [2.767, 8.553, 10.837], [2.117, 8.838, 8.376], [7.311, 4.863, 5.287], [4.976, 3.59, 5.236], [1.847, 2.175, 7.58], [2.095, 8.552, 6.778], [8.972, 7.354, 9.218], [8.904, 8.431, 12.755], [7.876, 0.641, 10.001], [9.296, 1.217, 6.118], [6.65, 7.305, 12.036], [3.161, 4.103, 9.297], [4.357, 10.012, 8.877], [9.771, 6.56, 8.102], [7.576, 6.579, 9.556], [6.4, 3.652, 8.069], [5.002, 7.804, 6.026], [8.697, 2.614, 5.542], [9.845, 7.201, 10.564], [8.28, 0.032, 5.568], [10.404, 0.239, 9.967], [6.761, 8.761, 14.378], [5.001, 6.102, 10.187], [9.065, 0.026, 9.076], [7.615, 0.793, 11.602], [2.885, 3.384, 15.978], [6.719, 10.214, 5.973], [3.318, 1.574, 5.714], [5.481, 2.404, 7.498], [8.815, 0.995, 12.611], [7.213, 8.607, 12.884], [8.514, 4.124, 6.1], [2.422, 0.549, 9.924], [6.064, 8.851, 5.348], [6.134, 3.478, 11.232], [2.016, 8.309, 16.571], [1.253, 4.799, 7.809], [2.493, 7.368, 11.972], [6.32, 2.486, 22.941], [10.068, 9.455, 20.155], [7.784, 2.484, 24.333], [2.271, 6.193, 19.221], [4.912, 4.179, 21.088], [1.066, 5.986, 22.944], [1.067, 9.491, 22.94], [1.069, 2.489, 22.95], [9.042, 9.499, 22.743], [3.831, 7.74, 24.7], [5.087, 0.748, 21.163], [0.871, 7.45, 12.521], [10.199, 5.848, 18.991], [6.637, 4.232, 24.763], [3.794, 9.5, 22.744], [3.65, 1.969, 17.262], [2.656, 3.072, 18.711], [3.829, 4.238, 24.71], [5.207, 7.734, 23.234], [7.789, 5.983, 24.332], [9.674, 7.788, 17.083], [1.392, 7.739, 24.752], [9.045, 2.487, 22.751], [5.201, 0.736, 23.233], [6.691, 2.223, 18.053], [1.306, 4.746, 14.607], [5.15, 5.9, 18.941], [10.451, 0.739, 23.235], [4.438, 9.434, 18.737], [8.036, 8.535, 17.849], [3.909, 9.794, 20.668], [6.642, 7.734, 24.759], [3.847, 5.858, 20.573], [0.901, 6.994, 17.743], [7.789, 9.488, 24.329], [3.684, 2.479, 20.566], [10.196, 0.726, 21.083], [2.58, 0.719, 20.552], [2.539, 5.986, 24.329], [6.316, 9.486, 22.944], [2.538, 2.488, 24.338], [9.076, 4.238, 24.707], [0.218, 10.298, 16.272], [1.385, 0.736, 24.762], [4.546, 10.481, 16.471], [5.444, 2.407, 16.433], [2.388, 4.196, 20.937], [10.1, 4.312, 21.026], [9.076, 0.736, 24.708], [0.002, 7.707, 21.136], [7.592, 2.157, 19.855], [9.156, 6.25, 20.609], [6.634, 0.736, 24.758], [1.021, 8.977, 18.733], [3.827, 0.739, 24.706], [1.388, 4.24, 24.764], [10.454, 7.739, 23.231], [9.27, 2.44, 20.637], [1.211, 4.338, 19.367], [10.453, 4.236, 23.238], [8.46, 8.183, 19.768], [9.044, 5.989, 22.747], [9.081, 7.74, 24.7], [3.796, 5.984, 22.747], [2.538, 9.491, 24.328], [3.794, 2.491, 22.752], [5.201, 4.233, 23.238], [8.252, 1.829, 16.733], [6.318, 5.982, 22.948], [10.033, 1.445, 17.32], [4.496, 7.74, 21.077], [10.377, 2.685, 18.918], [4.922, 6.914, 15.088], [7.897, 4.888, 13.274], [0.468, 2.81, 16.052], [2.164, 0.583, 17.521], [1.153, 1.408, 12.04], [6.704, 1.111, 14.679], [6.634, 5.568, 18.78], [0.431, 3.758, 12.516], [5.326, 9.71, 17.526], [6.643, 10.464, 17.934], [1.468, 3.987, 15.889], [6.999, 5.607, 14.203], [5.967, 8.413, 17.018], [8.565, 3.633, 13.73], [1.251, 4.987, 17.087], [9.145, 5.819, 12.731], [7.337, 5.531, 20.165], [7.368, 6.596, 17.925], [6.811, 4.225, 18.091], [9.26, 10.336, 18.517], [4.845, 1.962, 18.905], [0.314, 10.165, 13.639]]}, "structure_after_r2SCAN": {"cell_angstrom": [10.5, 10.5, 30.0], "elements": "O O O O Si O Si O O O O O Si O O Si Si Si O Si Si O O O Si O Si O O Si O O O Si O O O O O Si Si O O Si O O O O O Si Si O O O O O O Si Si O Si O O O Si Si O O Si O O Si O Hf Hf O O O O O O O O O O O O Hf O O Hf Hf O O O Hf Hf O O Hf O Hf Hf O Hf Hf Hf Hf O O Hf O Hf O O O O O O O O O O Hf O O O O Hf Hf Hf Hf O O O O Hf O Hf O O Hf O O Ba P O O O Ba P Ba P O P O O O O O O O O O O Ba", "tags": "0100111100100001010001101111000100100000111011001000101111110001101011012121122222111221122212221112111211211122221211112111212221121222222121111111111111111111111111", "positions_angstrom": [[7.958, 3.794, 7.596], [6.112, 8.553, 9.967], [5.118, 6.359, 5.296], [9.864, 5.05, 6.045], [2.938, 9.566, 9.566], [0.968, 2.806, 9.839], [3.841, 5.005, 10.506], [6.875, 9.986, 12.062], [9.252, 0.925, 7.747], [0.346, 1.408, 5.614], [4.6, 3.909, 11.482], [6.62, 9.999, 7.61], [1.799, 3.466, 8.558], [5.679, 4.941, 7.385], [5.818, 0.955, 5.437], [1.728, 9.949, 17.232], [1.825, 1.175, 6.292], [6.331, 7.048, 10.499], [1.164, 7.209, 6.503], [4.845, 2.131, 5.988], [5.746, 4.946, 5.752], [6.427, 3.571, 9.657], [6.548, 2.04, 11.816], [1.703, 10.051, 6.297], [1.105, 1.248, 10.475], [3.529, 7.548, 13.198], [9.887, 7.211, 12.132], [7.125, 4.634, 11.923], [5.318, 7.782, 7.626], [0.31, 5.913, 7.077], [3.46, 8.271, 5.951], [2.652, 5.856, 11.242], [8.858, 8.914, 8.776], [5.643, 9.071, 8.559], [2.801, 8.547, 10.834], [2.117, 8.838, 8.376], [7.311, 4.863, 5.287], [4.976, 3.59, 5.236], [1.847, 2.175, 7.58], [2.095, 8.552, 6.778], [9.012, 7.365, 9.239], [8.98, 8.416, 12.732], [7.928, 0.679, 10.001], [9.296, 1.217, 6.118], [6.679, 7.351, 12.054], [3.171, 4.118, 9.284], [4.357, 10.012, 8.877], [9.771, 6.56, 8.102], [7.63, 6.589, 9.618], [6.4, 3.652, 8.069], [5.002, 7.804, 6.026], [8.697, 2.614, 5.542], [9.952, 7.262, 10.539], [8.28, 0.032, 5.568], [10.443, 0.229, 9.949], [6.904, 8.853, 14.376], [5.048, 6.091, 10.201], [9.092, 0.024, 9.082], [7.679, 0.818, 11.606], [3.151, 3.617, 15.974], [6.719, 10.214, 5.973], [3.318, 1.574, 5.714], [5.481, 2.404, 7.498], [8.889, 1.01, 12.612], [7.3, 8.643, 12.875], [8.514, 4.124, 6.1], [2.441, 0.551, 9.915], [6.064, 8.851, 5.348], [6.163, 3.495, 11.237], [2.311, 8.582, 16.565], [1.253, 4.799, 7.809], [2.568, 7.368, 11.988], [6.656, 2.776, 22.957], [10.365, 9.734, 20.197], [8.121, 2.773, 24.35], [2.61, 6.462, 19.214], [5.25, 4.469, 21.095], [1.403, 6.276, 22.96], [1.404, 9.78, 22.957], [1.406, 2.779, 22.966], [9.379, 9.789, 22.759], [4.168, 8.03, 24.716], [5.436, 1.028, 21.17], [0.947, 7.458, 12.534], [10.537, 6.128, 19.013], [6.974, 4.521, 24.779], [4.131, 9.79, 22.76], [3.955, 2.236, 17.287], [2.999, 3.356, 18.725], [4.166, 4.528, 24.726], [5.544, 8.024, 23.25], [8.126, 6.273, 24.348], [9.974, 8.061, 17.088], [1.729, 8.029, 24.769], [9.382, 2.777, 22.767], [5.538, 1.026, 23.249], [7.007, 2.491, 18.065], [1.579, 4.968, 14.575], [5.482, 6.169, 18.954], [10.788, 1.029, 23.252], [4.745, 9.733, 18.738], [8.346, 8.791, 17.884], [4.259, 10.076, 20.691], [6.979, 8.024, 24.775], [4.182, 6.143, 20.586], [1.209, 7.254, 17.768], [8.126, 9.778, 24.346], [4.028, 2.757, 20.588], [10.511, 1.012, 21.097], [2.93, 1.004, 20.564], [2.876, 6.276, 24.346], [6.653, 9.775, 22.96], [2.874, 2.777, 24.354], [9.413, 4.528, 24.723], [0.509, 10.566, 16.275], [1.722, 1.026, 24.778], [4.849, 10.725, 16.455], [5.741, 2.662, 16.442], [2.715, 4.472, 20.958], [10.434, 4.599, 21.04], [9.413, 1.025, 24.724], [0.337, 7.989, 21.145], [7.944, 2.424, 19.835], [9.492, 6.523, 20.636], [6.97, 1.026, 24.775], [1.32, 9.246, 18.74], [4.164, 1.029, 24.722], [1.725, 4.53, 24.781], [10.791, 8.029, 23.247], [9.598, 2.727, 20.653], [1.547, 4.608, 19.394], [10.79, 4.526, 23.255], [8.772, 8.444, 19.799], [9.38, 6.279, 22.763], [9.418, 8.03, 24.716], [4.133, 6.274, 22.763], [2.875, 9.781, 24.344], [4.131, 2.781, 22.768], [5.538, 4.522, 23.254], [8.557, 2.065, 16.734], [6.655, 6.272, 22.964], [10.329, 1.71, 17.354], [4.84, 8.019, 21.08], [10.718, 2.945, 18.938], [5.097, 7.133, 15.171], [7.951, 4.951, 13.258], [0.717, 3.088, 16.035], [2.461, 0.849, 17.519], [1.197, 1.365, 12.053], [6.939, 1.294, 14.726], [6.965, 5.829, 18.791], [0.488, 3.675, 12.734], [5.629, 9.963, 17.518], [6.95, 10.725, 17.9], [1.746, 4.242, 15.88], [7.16, 5.76, 14.203], [6.251, 8.655, 17.033], [8.563, 3.671, 13.729], [1.558, 5.261, 17.06], [9.228, 5.789, 12.631], [7.679, 5.788, 20.166], [7.688, 6.857, 17.932], [7.125, 4.491, 18.089], [9.569, 10.594, 18.539], [5.172, 2.217, 18.912], [0.398, 10.111, 13.701]]}, "run_times": ["melt and quench of 2 cells with the learned potential PET-MAD, 64 runs (166 atoms): 2,567 to 7,205 s each on 4 vCPUs (AMD EPYC, Intel Xeon).", "r²SCAN relaxation, 128 runs (166 atoms): 124 to 1,775 s each on 16 vCPUs (AMD EPYC, Intel Xeon).", "HSE06 single point, 4 runs (166 atoms): 391 to 830 s each on 16 vCPUs (AMD EPYC)."]}